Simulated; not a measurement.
{"material": "amorphous Sn₄₄In₃₉Ga₁₇ oxide", "nominal_atomic_percent": {"Ga": 6.25, "In": 14.34, "O": 63.24, "Sn": 16.18}, "how_its_cells_were_made": "The learned potential PET-MAD-S 1.6 cooled 6 melts of about 99 atoms (starting temperature 3200 to 4000 K) at 71 to 89 K/ps, with its pressure corrected to DFT's, to 45% of their starting temperature, and then to 300 K in a few ps. VASP, in r²SCAN+rVV10 without spin, then relaxed each glass's atoms and volume at 0 K. Springs kept the hot anions from pairing. So fast a quench leaves more disorder than a real glass has, and the composition may really crystallise or unmix.", "cell": "Number 4 of 6. One cell's values scatter about the glass's.", "atoms_in_the_cell": {"Ga": 7, "In": 15, "O": 65, "Sn": 16}, "structure": {"method": "A learned potential's quench, last relaxed in r²SCAN+rVV10 by our DFT code.", "cubic_cell_side_angstrom": 10.916, "positions_angstrom": {"Ga": [[2.75, 5.8, 8.47], [6.14, 3.21, 4.05], [6.08, 9.01, 7.66], [4.81, 6.92, 10.68], [7.02, 6.18, 5.67], [7.11, 4.51, 1.39], [1.26, 3.33, 4.64]], "In": [[1.93, 4.26, 0.23], [0.58, 2.08, 7.75], [6.33, 5.23, 8.78], [9.82, 2.29, 1.0], [6.18, 7.68, 2.64], [9.91, 5.35, 2.13], [3.07, 0.66, 5.78], [8.22, 7.55, 0.16], [8.82, 10.41, 9.04], [10.11, 0.89, 4.22], [5.12, 10.13, 10.8], [0.81, 6.39, 4.87], [3.74, 4.77, 2.87], [4.73, 2.36, 0.81], [7.97, 9.1, 5.24]], "O": [[4.44, 10.0, 5.2], [7.34, 7.72, 7.02], [2.1, 9.73, 6.26], [7.67, 6.23, 1.78], [2.25, 4.88, 4.57], [10.89, 0.67, 6.13], [10.73, 0.51, 8.98], [9.43, 8.4, 9.57], [7.94, 1.19, 8.11], [0.68, 2.17, 3.38], [6.78, 10.28, 6.41], [8.41, 5.64, 8.77], [1.99, 6.19, 10.1], [4.46, 8.34, 7.38], [7.01, 9.93, 3.48], [7.32, 4.43, 4.72], [8.18, 0.66, 10.85], [9.29, 9.09, 1.52], [6.2, 3.16, 8.16], [9.03, 3.12, 10.12], [4.44, 8.97, 2.69], [8.83, 5.88, 6.15], [7.22, 7.4, 4.36], [3.11, 0.25, 0.51], [10.85, 7.64, 6.23], [5.36, 1.29, 9.93], [6.72, 8.98, 0.96], [2.26, 5.83, 1.89], [10.62, 4.4, 4.6], [2.57, 6.53, 6.72], [8.58, 3.71, 2.1], [0.88, 10.54, 3.08], [6.54, 6.84, 10.14], [10.05, 6.27, 0.17], [0.65, 1.11, 0.63], [1.93, 2.39, 6.06], [3.29, 4.15, 7.59], [5.67, 3.71, 2.31], [2.95, 2.96, 1.85], [4.39, 5.86, 9.28], [6.08, 1.45, 4.51], [0.19, 3.93, 1.23], [5.74, 5.48, 6.76], [6.59, 9.73, 9.25], [2.05, 7.97, 3.94], [10.03, 3.58, 7.4], [3.85, 8.43, 0.09], [3.63, 3.36, 10.25], [3.4, 0.91, 3.6], [4.76, 6.42, 1.65], [10.43, 6.95, 3.3], [1.17, 8.35, 1.17], [6.44, 3.77, 10.75], [9.02, 0.99, 2.49], [10.91, 6.38, 8.51], [9.29, 9.38, 7.2], [5.76, 0.58, 1.65], [8.47, 2.02, 5.46], [1.34, 9.14, 9.35], [9.88, 9.6, 4.49], [4.41, 6.7, 4.64], [4.49, 3.77, 4.61], [0.88, 3.64, 9.34], [4.72, 1.4, 6.93], [2.47, 1.18, 8.56]], "Sn": [[0.14, 9.62, 6.31], [4.11, 2.48, 8.54], [6.74, 1.33, 6.49], [5.12, 10.76, 3.49], [2.97, 7.75, 1.97], [9.04, 3.94, 5.71], [1.53, 0.08, 10.02], [9.26, 7.24, 7.66], [10.07, 4.61, 9.23], [3.93, 5.14, 5.93], [1.97, 1.09, 2.18], [10.86, 8.83, 2.74], [0.49, 7.57, 10.21], [7.83, 10.54, 1.69], [3.48, 8.27, 5.64], [7.26, 2.2, 9.69]]}}, "density": {"method": "The volume that VASP's r²SCAN+rVV10 gave after the learned potential's quench.", "known_error": "It was 4% from the measured density (root mean square) in 45 oxide glasses and dense films.", "g_per_cm3": 6.57}, "thermal_conductivity": {"method": "Calculated by the harmonic theory of Allen and Feldman, in r²SCAN+rVV10 without spin, by our plane-wave PAW DFT code. That relaxed the cell's atoms again at its volume, to 0.003 eV/Å, and found its force constants by perturbation theory, at 500 eV and Γ. They were interpolated to 4×4×4 wavevectors, with the long-ranged forces of the Born charges. A mode's diffusivity sums its couplings to the others by the heat flux, and we gave that sum's delta function a Gaussian's standard deviation of 1 meV, which is four spacings of the lower half of the modes. The modes have Bose–Einstein statistics, and the structure is frozen at every temperature. Anharmonicity, the long free paths of sound waves, any electrons' heat and a film's interfaces are left out.", "known_error": "It usually reads low, and it failed its check on films. For about 55 bulk oxide glasses at room temperature, it gave a median 0.8 of the measured value, and 0.65 to 1.1 for eight in ten. About a quarter of those were measured as diffusivities, which we multiplied by our own heat capacities. For 19 oxide and nitride films the median was 0.8 too, but that range was 0.5 to 1.6, and it predicted the changes between one laboratory's films no better than assuming none. In–Zn and In–Ga–Zn oxides read 0.45 to 0.75, and no oxide of Hf or Zr could be checked. Other temperatures are nearly unchecked, and the cold values can be much lower still, as Si₃N₄'s was at 100 K.", "at_300_k_w_per_m_k": 0.808, "along_x_y_and_z_at_300_k_w_per_m_k": [0.815, 0.813, 0.797], "by_temperature_w_per_m_k": {"100 K": 0.446, "150 K": 0.591, "200 K": 0.691, "250 K": 0.76, "300 K": 0.808, "400 K": 0.867, "500 K": 0.899, "600 K": 0.918}}, "dielectric_response": {"method": "Perturbation theory in r²SCAN+rVV10 by our DFT code, on a shifted 2×2×2 mesh, with the ions' part from the harmonic modes at Γ. One soft mode can dominate that part in a cell.", "known_error": "These weren't themselves checked against measurements. In 356 oxide cells both constants were a median 2% above those of a method in VASP, whose static constant erred by about 25% against measured oxides. That one was 1.6 to 1.8 times too high for five of nine films with much La or Zr, and only 0.4 to 0.6 of the four highest measured constants, those of Nb₂O₅, SrTa₂O₆, LaLuO₃ and a bismuth borate.", "electronic_dielectric_constant": 4.32, "static_dielectric_constant": 16.1, "mean_born_charges_e": {"Ga": 2.91, "In": 3.38, "O": -2.09, "Sn": 4.06}}, "run_times": ["r²SCAN+rVV10 relaxation, perturbation theory with a field and Allen–Feldman sums in our DFT code (103 atoms): 770 s on 16 vCPUs (AMD EPYC)."]}